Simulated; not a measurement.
{"title": "InCH₃(g) + H* → InH(CH₃)*, at a surface N atom on H-covered InN(000-1)", "sort": "insertion in a surface bond", "process": "epitaxy on InN from the vapour, or its doping, pretreatment or contamination", "equation": "InCH₃(g) + H* → InH(CH₃)*", "surface": "H-covered InN(000-1): the face that ends in N. Three top atoms in four bear H. The site is a surface N atom. In the equation, * marks a group on the surface.", "molecules": ["monomethylindium"], "series": [{"series": "insertion in a surface bond, as the crystal changes (reaction: InCH₃(g) + H* → InH(CH₃)*; face: (000-1); cover of the other sites: H; at a surface N atom, with one top atom in four uncovered)", "what_changes": "the crystal", "here": "InN"}, {"series": "insertion in a surface bond, as the reaction changes (crystal: InN; face: (000-1); cover of the other sites: H; at a surface N atom, with one top atom in four uncovered)", "what_changes": "the reaction", "here": "InCH₃(g) + H* → InH(CH₃)*"}, {"series": "insertion in a surface bond, as the face changes (reaction: InCH₃(g) + H* → InH(CH₃)*; crystal: InN; cover of the other sites: H)", "what_changes": "the face", "here": "(000-1), at a surface N atom, with one top atom in four uncovered"}], "method": {"slab": "The slab has 8 atomic layers, and was built at the bulk's r²SCAN+rVV10 lattice constants. Its lowest two layers are held, as is the underside's ending of H on three dangling bonds in four and NH₃ on the fourth. The top's reconstruction and cover were chosen, and weren't tested against others. For this record DFT relaxed all but the 45 held atoms of the slab's 126 (In₄₈N₅₁H₂₇), in a periodic cell of 12.25 by 12.25 Å at 120° (1.30 nm²) that is 27.5 Å high.", "dft": "Plane-wave PAW DFT in our DFT code, with a cutoff of 510 eV (around which the plane waves fade out), a 2×2 mesh of k-points shifted from Γ by 0.5 and 0.5 of a step, Gaussian smearing of 0.02 eV and a dipole correction. Each gas is one molecule in a box, at the same cutoff. Structures were converged on r²SCAN+rVV10's own forces, to 0.03 eV/Å unless a doubt says otherwise, by our optimiser, in which a learned potential only chooses the next point. Each energy is then a single point with a search for lower electronic states, magnetic ones included. The values in HSE06-D3(BJ), rev-vdW-DF2 and RPBE are such single points on r²SCAN+rVV10's structures, and not those methods' own minima or saddles. RPBE has no dispersion term, so can put a state that dispersion binds, as it does a large adsorbed molecule, far too high.", "search": "Paths were searched with the potential PET-MAD (PET-MAD-S 1.6, learned from r²SCAN without spin), with D3(BJ) added. From 1 choice of reacting atoms it relaxed 112 poses with the bonds half made, tried to climb from 16 of them to saddles, and drove the bonds from 10 other starts, and found 18 paths, repeats included. 3 of the lowest paths were then tried in DFT. The record gives one that runs downhill from the gas if there is one, and otherwise the lowest, preferring those without side reactions. Each saddle has a negative curvature in DFT, and was followed down on both sides. A lower path, or another reaction altogether, may exist. Any barrier between the gas and the path's start wasn't searched for in DFT.", "zero_point_terms": "They are harmonic, from the vibrations of 10 atoms at and around the reacting bonds, with all the others held. Each is for r²SCAN+rVV10's own states, and needn't suit a method whose value is between others.", "warnings": "The optimiser's points go through the program's interface for dynamics, which can warn of a trajectory's energy whenever the search jumps to an unrelated structure. A real change of electronic state at a given structure shows against its single point, and is then listed as a doubt."}, "known_errors": ["This sort of step hasn't been checked against measurements. Where 17 of our saddles' energies from the gas were set against experiments, mostly for small molecules on silicon and metals, r²SCAN+rVV10 was off by 0.38 eV on average (70% of their mean size), and too low in 16. On the same structures the error was 0.30 eV (55%) in rev-vdW-DF2, 0.28 eV (51%) in RPBE.", "In 94 random steps of this kind, a second search with two to four times the tries found a path more than 0.1 eV lower, or one with no barrier, in 6, where barriers averaged 1.0 eV. Six slower ones hadn't ended, and neither search can find a mechanism that wasn't among its routes.", "On our structures, mostly of non-metals, VASP's single points repeated 133 of r²SCAN+rVV10's barriers to 0.008 eV on average (1% of their mean size), and 159 reaction energies to 0.012 eV (1%). A finer k-mesh moved such values by under 0.01 eV on average (under 1%), and by 0.17 eV at most.", "Energies are electronic ones, extrapolated to no smearing, with no zero-point, thermal or entropy terms and no spin–orbit coupling. They hold for this slab and coverage, and the slab's size wasn't varied for this case."], "reacting_bonds": {"site_and_mechanism": "the In atom enters the N–H bond", "bonds_to_form": ["In127–N6", "In127–H125"], "bonds_to_break": ["N6–H125"]}, "outcome": "One saddle was found on the path.", "values": [{"quantity": "barrier", "definition": "The energy of the saddle less that of the path's start.", "eV": {"r²SCAN+rVV10": 1.63, "HSE06-D3(BJ)": 1.76, "rev-vdW-DF2": 1.59, "RPBE": 1.54}, "agreement": "The slab's 3 methods with dispersion span 0.17 eV, or 10% of r²SCAN+rVV10's value.", "zero_point_term_to_add_eV": {"r²SCAN+rVV10": -0.17}}, {"quantity": "saddle's energy from the gas", "definition": "The energy of the saddle less that of the reactants apart. It's negative where the saddle lies below the gas's level.", "eV": {"r²SCAN+rVV10": 0.15, "HSE06-D3(BJ)": 0.24, "rev-vdW-DF2": 0.35, "RPBE": 0.98}, "agreement": "The slab's 3 methods with dispersion agree on the sign, and span 0.20 eV, or 133% of r²SCAN+rVV10's value. RPBE, without dispersion, has the same sign as r²SCAN+rVV10.", "zero_point_term_to_add_eV": {"r²SCAN+rVV10": -0.12}}, {"quantity": "reverse barrier", "definition": "The energy of the saddle less that of the path's end.", "eV": {"r²SCAN+rVV10": 1.06, "HSE06-D3(BJ)": 1.07, "rev-vdW-DF2": 0.9, "RPBE": 0.86}, "agreement": "The slab's 3 methods with dispersion span 0.17 eV, or 16% of r²SCAN+rVV10's value.", "zero_point_term_to_add_eV": {"r²SCAN+rVV10": -0.06}}, {"quantity": "adsorption energy", "definition": "The energy of the path's start less that of the reactants apart. It's negative where the gas binds, before it reacts. Only places near the reacting sites were searched.", "eV": {"r²SCAN+rVV10": -1.49, "HSE06-D3(BJ)": -1.52, "rev-vdW-DF2": -1.25, "RPBE": -0.56}, "agreement": "The slab's 3 methods with dispersion agree on the sign, and span 0.27 eV, or 18% of r²SCAN+rVV10's value. RPBE, without dispersion, has the same sign as r²SCAN+rVV10.", "zero_point_term_to_add_eV": {"r²SCAN+rVV10": 0.04}}, {"quantity": "reaction energy", "definition": "The energy of the path's end less that of the reactants apart. It's negative where the step releases energy. The product is the minimum in which this path ends, and may not be the lowest.", "eV": {"r²SCAN+rVV10": -0.92, "HSE06-D3(BJ)": -0.83, "rev-vdW-DF2": -0.55, "RPBE": 0.12}, "agreement": "The slab's 3 methods with dispersion agree on the sign, and span 0.37 eV, or 40% of r²SCAN+rVV10's value. RPBE, without dispersion, has the opposite sign to r²SCAN+rVV10.", "zero_point_term_to_add_eV": {"r²SCAN+rVV10": -0.06}}], "rate_constants": {"about": "log₁₀ of rates in s⁻¹ over one saddle at one site, by harmonic transition-state theory. Each takes its method's energies, and r²SCAN+rVV10's quantum vibrations of the atoms that the zero-point terms cover, with those under 50 cm⁻¹ raised to that. The spread is that of the methods with dispersion. It isn't the whole error, since tunnelling, other paths, anharmonic motion and the other atoms' entropy are left out. None is given where a barrier is too low for the theory, or from a molecule that the method binds by under 3kT. They haven't been checked against measurements, and aren't rates of growth or etching.", "tables": [{"of": "From the gas over the saddle. It's for a free site and an ideal gas at 1 Torr, and holds while adsorbed molecules mostly desorb again. None is given where they would mostly fill the site.", "rates": [{"celsius": 400, "log10_per_second": {"r²SCAN+rVV10": 1.5, "HSE06-D3(BJ)": 0.8, "rev-vdW-DF2": 0.0, "RPBE": -4.7}, "spread_in_decades": 1.5}, {"celsius": 550, "log10_per_second": {"r²SCAN+rVV10": 1.7, "HSE06-D3(BJ)": 1.2, "rev-vdW-DF2": 0.5, "RPBE": -3.4}, "spread_in_decades": 1.2}, {"celsius": 700, "log10_per_second": {"r²SCAN+rVV10": 1.9, "HSE06-D3(BJ)": 1.4, "rev-vdW-DF2": 0.9, "RPBE": -2.4}, "spread_in_decades": 1.0}]}, {"of": "From the path's start over the saddle. The molecule can desorb instead, so this doesn't rank gases by how readily they react.", "rates": [{"celsius": 400, "log10_per_second": {"r²SCAN+rVV10": 1.9, "HSE06-D3(BJ)": 0.9, "rev-vdW-DF2": 2.2, "RPBE": 2.6}, "spread_in_decades": 1.3}, {"celsius": 550, "log10_per_second": {"r²SCAN+rVV10": 4.0, "HSE06-D3(BJ)": 3.2, "rev-vdW-DF2": 4.2, "RPBE": 4.6}, "spread_in_decades": 1.0}, {"celsius": 700, "log10_per_second": {"r²SCAN+rVV10": 5.4, "HSE06-D3(BJ)": 4.7, "rev-vdW-DF2": 5.6, "RPBE": 5.9}, "spread_in_decades": 0.9}]}, {"of": "Backwards from the path's end over the saddle.", "rates": [{"celsius": 400, "log10_per_second": {"r²SCAN+rVV10": 5.9, "HSE06-D3(BJ)": 5.8, "rev-vdW-DF2": 7.1, "RPBE": 7.4}, "spread_in_decades": 1.3}, {"celsius": 550, "log10_per_second": {"r²SCAN+rVV10": 7.3, "HSE06-D3(BJ)": 7.3, "rev-vdW-DF2": 8.3, "RPBE": 8.5}, "spread_in_decades": 1.0}, {"celsius": 700, "log10_per_second": {"r²SCAN+rVV10": 8.3, "HSE06-D3(BJ)": 8.2, "rev-vdW-DF2": 9.1, "RPBE": 9.3}, "spread_in_decades": 0.9}]}]}, "states": {"about": "All of these are r²SCAN+rVV10's, unless a key names another method. An atom's number is its place in the cell, and a bonded neighbour is any atom within about 1.3 times the sum of the covalent radii, which at a saddle can be a mere contact. Energies count from the surface before the step, with any arriving gas far away. An imaginary wavenumber is from DFT's curvature along a direction that the optimiser's model gave, so its size is a lower limit. Stiff vibrations are the harmonic ones above 1300 cm⁻¹, of the atoms around the reacting bonds alone. A slab's gap and edges are those of the whole thin slab at its k-points, surface states and underside included, so they aren't the material's own. Those points omit Γ, so they can overstate even the slab's gap, and serve only to compare states. Where a molecule has no bound empty level, its LUMO is a state of its box. The dipole is the whole cell's, and is positive where its positive end is on top.", "in_order": [{"state": "the surface before the step", "is": "a minimum", "lengths_Å": {"N6–H125": 1.02}, "stiff_vibrations_per_cm": [3434], "bonded_neighbours_Å": {"N6": "H125 1.02, In17 2.16, In16 2.17, In20 2.17", "H125": "N6 1.02"}, "bader_charges_e": {"N6": -1.41, "H125": 0.34}, "gap_eV": {"r²SCAN+rVV10": 1.37, "HSE06-D3(BJ)": 1.98}, "band_edges_from_the_vacuum_eV": {"r²SCAN+rVV10": {"highest_filled": -4.44, "lowest_empty": -3.08}, "HSE06-D3(BJ)": {"highest_filled": -4.82, "lowest_empty": -2.84}}, "dipole_e_Å": 0.2}, {"state": "the arriving gas", "is": "a molecule of InCH₃", "stiff_vibrations_per_cm": [1431, 1431, 2997, 3074, 3075], "bonded_neighbours_Å": {"In127": "C128 2.23"}, "bader_charges_e": {"In127": 0.51}, "homo_lumo_gap_eV": {"r²SCAN+rVV10": 2.76, "HSE06-D3(BJ)": 3.22}}, {"state": "the path's start", "is": "a minimum", "energy_eV": -1.49, "lengths_Å": {"In127–N6": 3.92, "In127–H125": 3.36, "N6–H125": 1.02}, "stiff_vibrations_per_cm": [1430, 1443, 2970, 3046, 3099, 3401], "bonded_neighbours_Å": {"N6": "H125 1.02, In17 2.15, In16 2.15, In20 2.17", "H125": "N6 1.02", "In127": "C128 2.25, N1 2.27"}, "bader_charges_e": {"N6": -1.43, "H125": 0.35, "In127": 0.53, "sum over the atoms from the gas": 0.02}, "gap_eV": {"r²SCAN+rVV10": 0.56, "HSE06-D3(BJ)": 0.86}, "dipole_e_Å": -0.28, "other_bonds_since_the_reactants": "N1–In127 formed"}, {"state": "the saddle", "is": "a saddle", "energy_eV": 0.15, "lengths_Å": {"In127–N6": 3.4, "In127–H125": 1.83, "N6–H125": 1.81}, "angles_deg": {"H125–N6–In127": 21, "N6–H125–In127": 138}, "imaginary_wavenumber_per_cm": 628, "stiff_vibrations_per_cm": [1439, 1447, 3021, 3090, 3133], "bonded_neighbours_Å": {"N6": "In16 2.11, In17 2.11, In20 2.13", "H125": "In127 1.83", "In127": "H125 1.83, C128 2.17, N1 2.17"}, "bader_charges_e": {"N6": -1.42, "H125": -0.1, "In127": 0.99, "sum over the atoms from the gas": 0.6}, "gap_eV": {"r²SCAN+rVV10": 1.22, "HSE06-D3(BJ)": 1.77}, "dipole_e_Å": 0.17, "other_bonds_since_the_reactants": "N1–In127 formed"}, {"state": "the path's end", "is": "a minimum", "energy_eV": -0.92, "lengths_Å": {"In127–N6": 2.29, "In127–H125": 1.75, "N6–H125": 3.26}, "stiff_vibrations_per_cm": [1457, 1464, 1682, 3027, 3102, 3113], "bonded_neighbours_Å": {"N6": "In17 2.14, In16 2.16, In20 2.18, In127 2.29", "H125": "In127 1.75", "In127": "H125 1.75, C128 2.17, N6 2.29, N1 2.32"}, "bader_charges_e": {"N6": -1.53, "H125": -0.41, "In127": 1.32, "sum over the atoms from the gas": 0.91}, "gap_eV": {"r²SCAN+rVV10": 1.29, "HSE06-D3(BJ)": 1.94}, "dipole_e_Å": -0.08, "other_bonds_since_the_reactants": "N1–In127 formed"}]}, "structures": {"about": "Positions in Å of the reacting groups and the atoms that hold them, with the vacuum along +z. The slab is periodic in its plane, so two bonded atoms may be printed a cell apart. The minima and saddles are r²SCAN+rVV10's.", "the path's start": "N1 4.09 0.01 17.75; N6 4.08 3.55 17.65; In16 5.08 1.75 17.01; In17 2.04 3.54 17.00; In20 5.07 5.38 17.05; H125 4.08 3.49 18.67; In127 4.18 0.39 19.98; C128 4.01 -1.76 20.62; H129 3.12 -2.20 20.14; H130 4.89 -2.31 20.27; H131 3.93 -1.91 21.70", "the saddle": "N1 4.10 0.05 17.71; N6 4.09 3.48 17.79; In16 5.08 1.83 16.93; In17 2.12 3.54 17.05; In20 5.01 5.29 17.14; H125 4.02 2.49 19.30; In127 3.97 0.72 19.77; C128 3.82 -1.09 20.95; H129 2.88 -1.60 20.70; H130 4.65 -1.75 20.67; H131 3.85 -0.93 22.03", "the path's end": "N1 4.09 0.19 17.79; N6 4.09 3.35 17.80; In16 5.15 1.79 16.76; In17 2.11 3.53 17.02; In20 5.01 5.24 17.19; H125 5.64 1.76 20.18; In127 4.04 1.78 19.47; C128 2.24 1.73 20.69; H129 1.65 0.84 20.49; H130 2.53 1.71 21.74; H131 1.62 2.61 20.53"}, "run_times": ["relaxations with the learned potential PET-MAD and D3(BJ) (126 atoms): 24 s on 8 vCPUs (Intel Xeon).", "search for the step's paths with the learned potential PET-MAD and D3(BJ) (131 atoms): 2,293 s on 16 vCPUs (Intel Xeon).", "r²SCAN+rVV10 relaxation in our DFT code, with the learned potential PET-MAD choosing the steps, 2 runs (126 to 131 atoms): 84 to 94 s each on 16 vCPUs (AMD EPYC).", "r²SCAN+rVV10 single point in our DFT code, with a search for lower electronic states, 5 runs (126 to 131 atoms): 128 to 505 s each on 16 vCPUs (AMD EPYC, Intel Xeon, Intel Xeon 6975P-C).", "r²SCAN+rVV10 relaxation of a molecule in our DFT code, with the learned potential PET-MAD choosing the steps (5 atoms): 15 s on 8 vCPUs (AMD EPYC).", "r²SCAN+rVV10 single point of a molecule in our DFT code, with a search for lower electronic states (5 atoms): 22 s on 8 vCPUs (AMD EPYC).", "r²SCAN+rVV10 search for saddles and their ends in our DFT code, with the learned potential PET-MAD choosing the steps (131 atoms): 1,441 s on 16 vCPUs (AMD EPYC).", "rev-vdW-DF2 single point of a molecule in our DFT code, with a search for lower electronic states (5 atoms): 11 s on 8 vCPUs (AMD EPYC).", "RPBE single point of a molecule in our DFT code, with a search for lower electronic states (5 atoms): 6 s on 8 vCPUs (AMD EPYC).", "HSE06-D3(BJ) single point of a molecule in our DFT code, with a search for lower electronic states (5 atoms): 13 s on 8 vCPUs (AMD EPYC).", "rev-vdW-DF2 single point in our DFT code, with a search for lower electronic states (126 atoms): 90 s on 16 vCPUs (AMD EPYC).", "RPBE single point in our DFT code, with a search for lower electronic states (126 atoms): 94 s on 16 vCPUs (AMD EPYC).", "HSE06-D3(BJ) single point in our DFT code, with a search for lower electronic states (126 atoms): 34 s on one H100.", "rev-vdW-DF2 single points on 3 structures in our DFT code, with a search for lower electronic states (131 atoms): 590 s on 16 vCPUs (Intel Xeon).", "RPBE single points on 3 structures in our DFT code, with a search for lower electronic states (131 atoms): 998 s on 16 vCPUs (Intel Xeon Platinum 8375C).", "HSE06-D3(BJ) single points on 3 structures in our DFT code, with a search for lower electronic states (131 atoms): 80 s on one H100.", "r²SCAN+rVV10 force constants by finite differences in our DFT code, 4 runs (126 to 131 atoms): 999 to 1,683 s each on 16 vCPUs (AMD EPYC, AMD EPYC 9755, Intel Xeon).", "r²SCAN+rVV10 force constants by finite differences in our DFT code (5 atoms): 117 s on 8 vCPUs (AMD EPYC 9755)."]}